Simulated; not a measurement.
{"formula": "Sr2RhPaO6", "space_group": "Fm-3m", "property": "electric field gradients and quadrupole couplings", "method": {"name": "r²SCAN", "program": "dft", "known_error": "In our tests on 74 crystals, 83 quadrupole couplings of various elements lay typically 10% from the measured ones, and within 25% four times in five, though small ones can be far off."}, "notes": ["The gradients are for atoms at rest. Vzz is the tensor's principal value of largest size. A coupling is the size of eQVzz/h, for the isotope's tabulated quadrupole moment Q (Stone, IAEA, INDC(NDS)-0833, 2021).", "Spin–orbit coupling is left out, which can move the gradients at and beside Pa. In our tests it moved some heavy elements' by next to nothing, and Bi's in Bi₂Se₃ by over half.", "The remaining notes are on the crystal's structure and ground state.", "Few compounds of Pa have been made, so a missing competing phase is likelier than usual.", "Where empty 5f levels set the gap, that in r²SCAN can be far narrower than a hybrid functional's, and we haven't tested it against measurement."], "structure": {"cell": {"a": 8.293}, "sites": [["Sr", "8c", 0.25, 0.25, 0.25], ["Rh", "4a", 0, 0, 0], ["Pa", "4b", 0.5, 0.5, 0.5], ["O", "24e", 0.2424, 0, 0]], "relaxed_in": "r²SCAN", "starting_structure": "a calculated one from the Alexandria database"}, "values": {"sites": {"Sr": {"Vzz_1e21_V_per_m2": 0.0}, "Rh": {"Vzz_1e21_V_per_m2": 0.0}, "Pa": {"Vzz_1e21_V_per_m2": 0.0}, "O": {"Vzz_1e21_V_per_m2": 4.59, "asymmetry": 0.0, "Vzz_axis": "along ⟨100⟩ (along its bonds to Pa and Rh)", "isotope": "17O", "quadrupole_coupling_size_MHz": 2.84, "highest_NQR_line_MHz": 0.852}}}, "ground_state": {"method": "r²SCAN", "program": "dft", "energy_above_hull_meV_per_atom": 37, "magnetic_order": "none"}, "notes_on_the_results": {"notes": ["Among the atoms of O, Vzz lies along 3 different directions.", "By Löwdin's projections, O's p orbital along the axis of Vzz holds 1.52 electrons, and the two across it 1.68 each on average. These counts move charge from anions to cations, so they compare only between sites with like neighbours, and to about 0.03 electron. In our tests an imbalance of under 0.2 electron followed the gradient poorly."]}, "run_times": {"this_property": ["r²SCAN single point with electric field gradients (10 atoms, 7×7×7 k-mesh): 14 s on 4 vCPUs (Intel Xeon).", "r²SCAN single point (10 atoms, 7×7×7 k-mesh): 13 s on 4 vCPUs (Intel Xeon).", "Together these used 1.8 vCPU-minutes."]}}